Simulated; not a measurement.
{"formula": "K2CuAuI6", "space_group": "I4/mmm", "property": "electric field gradients and quadrupole couplings", "method": {"name": "r²SCAN+rVV10", "program": "dft", "known_error": "These runs use's own PAW data, which differ from the ground state's."}, "notes": ["The gradients are for atoms at rest. Vzz is the tensor's principal value of largest size. A coupling is the size of eQVzz/h, for the isotope's tabulated quadrupole moment Q (Stone, IAEA, INDC(NDS)-0833, 2021). A site's number counts its element's sites in the structure's order.", "Spin–orbit coupling is left out, which can move the gradients at and beside Au and I. In our tests it moved some heavy elements' by next to nothing, and Bi's in Bi₂Se₃ by over half.", "The remaining notes are on the crystal's structure and ground state.", "r²SCAN binds monovalent Cu in halides too weakly against divalent Cu and the metal, by 0.3 to 0.5 eV for each Cu atom in our tests against measurement. So it makes the real CuCl, CuBr and CuI unstable, and halides with less Cu too stable.", "r²SCAN+rVV10 puts Cu's and Ag's filled d levels too high, so such a compound's gap is typically 1 to 2 eV too narrow, and can close."], "values": {"sites": {"K": {"Vzz_1e21_V_per_m2": 0.066, "asymmetry": 0.0, "isotope": "39K", "quadrupole_coupling_size_MHz": 0.097, "highest_NQR_line_MHz": 0.048}, "Cu": {"Vzz_1e21_V_per_m2": -5.36, "asymmetry": 0.0, "isotope": "63Cu", "quadrupole_coupling_size_MHz": 28.5, "highest_NQR_line_MHz": 14.3}, "Au": {"Vzz_1e21_V_per_m2": 7.91, "asymmetry": 0.0, "Vzz_axis": "along c", "isotope": "197Au", "quadrupole_coupling_size_MHz": 105, "highest_NQR_line_MHz": 52.3}, "I1": {"Vzz_1e21_V_per_m2": 43.3, "asymmetry": 0.0, "isotope": "127I", "quadrupole_coupling_size_MHz": 720, "highest_NQR_line_MHz": 216}, "I2": {"Vzz_1e21_V_per_m2": 79.9, "asymmetry": 0.03, "isotope": "127I", "quadrupole_coupling_size_MHz": 1330, "highest_NQR_line_MHz": 399}}}, "structure": {"cell": {"a": 8.019, "c": 11.671}, "sites": [["K", "4d", 0, 0.5, 0.25], ["Cu", "2a", 0, 0, 0], ["Au", "2b", 0, 0, 0.5], ["I", "4e", 0, 0, 0.2132], ["I", "8h", 0.2635, 0.2635, 0]], "relaxed_in": "r²SCAN+rVV10", "starting_structure": "a calculated one from the Alexandria database"}, "ground_state": {"method": "r²SCAN+rVV10", "program": "dft", "energy_above_hull_meV_per_atom": 52, "magnetic_order": "none"}, "notes_on_the_results": {"notes": ["By Löwdin's projections in the DFT code, Au's d orbitals hold 9.57 electrons, and dxy + dx²−y² − (dxz + dyz)/2 − dz² is −0.31, with z along the axis of Vzz. These counts move charge from anions to cations, so they compare only between sites with like neighbours, and to about 0.03 electron. A positive imbalance makes Vzz more positive, but uneven p orbitals, which aren't counted, often outweigh it.", "The gradient at Au is less sure than the known error says. Those of linear gold(I) were 11 to 38% too small, and those of square-planar gold(III) up to 1.9 mm/s off, most of all where the measured one is near zero."]}, "run_times": {"this_property": ["r²SCAN+rVV10 single point with electric field gradients (10 atoms, 5×5×5 k-mesh): 28 s on 4 vCPUs (Intel Xeon).", "r²SCAN+rVV10 single point (10 atoms, 5×5×5 k-mesh): 42 s on 4 vCPUs (Intel Xeon).", "Together these used 4.7 vCPU-minutes."]}}